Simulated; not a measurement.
{"formula": "BaMg5As4", "space_group": "P-3m1", "property": "point defect", "of": {"defect": "interstitial H"}, "method": {"name": "r²SCAN supercell at one k-point, searched from several starting structures in PBEsol, corrected for its size, and set against HSE06's band edges", "program": "VASP 6.6.1, with our DFT code for the band edges and the permittivity, and pydefect 0.10.1 for the correction", "known_error": "Hydrogen's levels were 0.07 eV from measured ones on average in eight semiconductors; formation energies were 0.5 eV off for Schottky and Frenkel pairs, nearly all in halides, and a like calculation of neutral oxygen vacancies was 0.8 eV off."}, "notes": ["Charges from +1 to −1 were calculated, in a supercell of 70 atoms whose images lie 11.6 Å apart. There, at one mean-value k-point, away from Γ, VASP relaxed twelve defect structures with PBEsol, and then, with r²SCAN, the best at each charge that the defect held. A relaxation stops, often at its first step in the second functional, once it is predicted to gain under 4 meV more in the first or 8 meV in the second, and that gain is counted. One that runs out of steps may have up to 50 meV left. The size correction (after Kumagai and Oba) uses a static permittivity of 19.5 to 19.7 by axis.", "H₂ is taken as no richer than at 1000 K and 1 bar, and all else is at 0 K.", "Only its likeliest places were calculated, so a lower one may have been missed. Only the nearest neighbours are listed, so longer bonds may be left out.", "The remaining notes are on the crystal's structure and ground state.", "The gap in r²SCAN is typically 20 to 30% too narrow, by our tests."], "values": {"host_band_gap_eV": 1.38, "stable_charges": [1, -1], "transition_levels": [{"charges": "+1/-1", "above_valence_band_eV": 0.55, "below_conduction_band_eV": 0.83}], "formation_energy_with_fermi_level_at_valence_band_top_eV": {"+1": 0.87, "-1": 1.97}, "formation_energy_with_fermi_level_in_mid_gap_eV": 1.28, "growth_for_these_energies": {"favours_the_defect": "most", "chemical_potentials_from_elements_at_0_K_eV": {"H": -0.71}, "in_equilibrium_with": ["H₂ gas at 1000 K and 1 bar"]}}, "structure": {"cell": {"a": 4.373, "c": 14.499}, "sites": [["Ba", "1a", 0, 0, 0], ["Mg", "1b", 0, 0, 0.5], ["Mg", "2d", "1/3", "2/3", 0.2051], ["Mg", "2d", "1/3", "2/3", 0.6627], ["As", "2d", "1/3", "2/3", 0.3931], ["As", "2d", "1/3", "2/3", 0.8507]], "relaxed_in": "r²SCAN", "starting_structure": "a calculated one, made by putting other elements into a structure from the Materials Project or the Crystallography Open Database and relaxing it with the learned potential PET-OMat"}, "ground_state": {"method": "r²SCAN", "program": "our DFT code", "energy_above_hull_meV_per_atom": 27, "magnetic_order": "none"}, "notes_on_the_results": {"notes": ["Aligned by the mean electrostatic potential, HSE06's valence-band top lies 0.22 eV below r²SCAN's, and its conduction-band bottom 0.05 eV above r²SCAN's, whose gap is 1.12 eV with the supercell's settings. Unless it is said below, a deep level stays put while those edges move, so its depth changes by that edge's shift.", "The level (+1/−1) takes more than one electron at once (negative U), and there the charge 0 lies 0.54 eV higher by a hydrogen-like estimate.", "At a charge of +1, it has 1 As at 1.54 Å, and one Mg atom has moved 1.0 Å away from it. At a charge of −1, it has 1 Mg at 1.96 Å and 3 Ba at 2.49 to 2.53 Å."]}, "run_times": {"this_property": ["Our DFT code, r²SCAN single point (10 atoms, 54 k-points): 6 s on 4 vCPUs (AMD EPYC).", "Our DFT code, HSE06 single point with band energies (10 atoms, 72 k-points, bands at 1 k-point): 47 s on 16 vCPUs (AMD EPYC).", "Our DFT code, r²SCAN single point with band energies (10 atoms, 98 k-points, bands at 4 k-points): 7 s on 4 vCPUs (AMD EPYC).", "Our DFT code, r²SCAN DFPT Γ-point phonons, permittivity and Born charges with their ground state (10 atoms, 72 k-points, 300-point k-mesh for the density and further k-points of its own for the field's response): 47 s on 16 vCPUs (AMD EPYC).", "pydefect, finite-size charge corrections, 15 runs: 2 to 3 s each on 4 vCPUs (Intel Xeon), summing to 33 s.", "Its runs, timed or not, include those on the perfect crystal, and any on an element, but not those behind its hull of competing phases."]}}